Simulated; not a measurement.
{"formula": "Mn6O5F7", "space_group": "P1", "property": "altermagnetism and spin splitting", "method": {"name": "r²SCAN+U (U = 1.7 eV on Mn)", "program": "dft", "known_error": "Its classing of a given order agreed with a second analysis for all 137 antiferromagnets in our tests, so it is as sure as the calculated order and structure."}, "notes": ["The remaining notes are on the crystal's structure and ground state.", "In our tests on five chlorides and bromides, the gap in r²SCAN with a U was up to 1.5 eV too narrow. We have tested no fluoride, whose gap may be several eV too narrow.", "r²SCAN+U can choose the wrong magnetic order, or give one to a crystal that really has none."], "caution": "The crystal's structure or ground state is in some doubt; see the notes after the results.", "values": {"is_altermagnet": false, "largest_spin_moment_within_a_sphere_μB": 4.06}, "structure": {"cell": {"a": 4.698, "b": 5.669, "c": 7.814, "alpha": 84.42, "beta": 87.02, "gamma": 84.17}, "sites": [["Mn", "1a", 0, 0, 0], ["Mn", "1a", -0.003, 0.3452, 0.6641], ["Mn", "1a", 0.4819, 0.1805, 0.3456], ["Mn", "1a", 0.5199, 0.8401, 0.6408], ["Mn", "1a", 0.5419, 0.5403, 0.0088], ["Mn", "1a", 0.9999, 0.6743, 0.3196], ["O", "1a", 0.2918, 0.1316, 0.5642], ["O", "1a", 0.3013, 0.4669, 0.2355], ["O", "1a", 0.7083, 0.8893, 0.4254], ["O", "1a", 0.7169, 0.5586, 0.7547], ["O", "1a", 0.8382, 0.737, 0.0967], ["F", "1a", 0.1774, 0.2818, 0.8982], ["F", "1a", 0.1922, 0.6332, 0.5436], ["F", "1a", 0.2402, 0.9694, 0.2015], ["F", "1a", 0.2944, 0.8066, 0.8599], ["F", "1a", 0.7204, 0.2168, 0.1278], ["F", "1a", 0.7814, 0.0594, 0.7841], ["F", "1a", 0.7995, 0.3802, 0.4441]], "relaxed_in": "r²SCAN+U (U = 1.7 eV on Mn)", "starting_structure": "a calculated one from the Materials Project"}, "ground_state": {"method": "r²SCAN+U", "program": "dft", "energy_above_hull_meV_per_atom": 53, "magnetic_order": "antiferromagnetic"}, "notes_on_the_results": {"notes": ["In the calculated order, spins are opposed in all of the Mn3–Mn4 pairs at 2.86 Å and in none of the Mn1–Mn6 pairs at 2.96 Å. An element's sites are numbered as they come in the structure. The real crystal's pattern can be another.", "It isn't an altermagnet, since a translation takes one spin's atoms to the other's, which makes the two spins' bands the same at every k-point. None of the orders that were searched is one.", "The remaining notes are on the crystal's structure and ground state.", "Another structure of this formula, one from the Materials Project in space group C2, lies 16 meV per atom below the crystal."]}}